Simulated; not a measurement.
{"formula": "AgSbOSe", "space_group": "P4/nmm", "property": "Mössbauer parameters", "of": {"nucleus": "121Sb"}, "method": {"name": "r²SCAN", "program": "dft", "known_error": "In our tests its isomer shifts missed 16 measured ones by 0.5 mm/s on average, and its quadrupole couplings missed 83 measured ones of various elements, three of them Sb's, by 10% in the median."}, "notes": ["The parameters are for atoms at rest. Velocities are for the γ ray of 37.13 keV. The coupling is eQVzz, for the ground level's tabulated quadrupole moment Q of −543 mb (Stone, IAEA, INDC(NDS)-0833, 2021).", "The isomer shift is against InSb, from the density at the nucleus by a straight line that is fitted to the measured shifts of 16 sites. In our tests that line put InSb itself at +0.47 mm/s, and not at zero. How well it ranks similar crystals hasn't been tested.", "Spin–orbit coupling is left out, which can move the gradients at and beside Sb. In our tests it moved some heavy elements' by next to nothing, and Bi's in Bi₂Se₃ by over half.", "The remaining notes are on the crystal's structure and ground state.", "r²SCAN puts Cu's and Ag's filled d levels too high, so such a compound's gap is typically 0.6 to 1.1 eV too narrow, and can close."], "values": {"sites": {"Sb": {"isomer_shift_mm_per_s": -8.55, "quadrupole_coupling_mm_per_s": 2.65, "Vzz_1e21_V_per_m2": -6.04, "asymmetry": 0, "Vzz_axis": "along c"}}}, "structure": {"origin_choice": 2, "cell": {"a": 3.901, "c": 9.513}, "sites": [["Ag", "2a", 0.75, 0.25, 0], ["Sb", "2c", 0.25, 0.25, 0.3752], ["O", "2b", 0.75, 0.25, 0.5], ["Se", "2c", 0.25, 0.25, 0.7923]], "relaxed_in": "r²SCAN", "starting_structure": "a calculated one from the Open Quantum Materials Database"}, "ground_state": {"method": "r²SCAN", "program": "dft", "energy_above_hull_meV_per_atom": 121, "magnetic_order": "none"}, "notes_on_the_results": {"notes": ["By Löwdin's projections, Sb's valence shell holds 1.89 s and 1.90 p electrons, of which the p orbital along the axis of Vzz holds 0.68 electrons, and the two across it 0.61 each on average. These counts move charge from anions to cations, so they compare only between sites with like neighbours, and to about 0.03 electron. In our tests an imbalance of under 0.2 electron followed the gradient poorly. In a few test crystals an s electron was worth about −19 mm/s of shift, and a p electron +1."]}, "run_times": {"this_property": ["r²SCAN single point with electric field gradients (8 atoms, 256 k-points): 14 s on 4 vCPUs (Intel Xeon).", "r²SCAN single point (8 atoms, 256 k-points): 13 s on 4 vCPUs (AMD EPYC).", "Together these used 1.8 vCPU-minutes."]}}